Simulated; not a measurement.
{"series": "Capture at the (-1/-2) level of interstitial Ti, in several hosts", "what_changes": "the host", "about": "These values are gathered from the members' own records, and the series may have further members that aren't given here. A pair of members is compared in the methods that have both. The methods disagree on it if two put it in opposite orders, each by more than any stated margin, and it's otherwise too close to tell if one is within that margin. Signs are counted likewise. A percentage is null where the mean size is within the margin. Agreement between methods doesn't show that they're right.", "quantities": [{"quantity": "the level above the valence band, in eV", "methods_and_checks": ["DFT, in supercells of 120 to 224 sites, with the screened hybrid HSE06, r²SCAN with 1/ε∞ of exact exchange (DD-r²SCAN), the middle-range hybrid HISS and plain r²SCAN. Each has its own band edges and its own curves, along the line between the two charges' minima. A small v is a vacancy. HSE06's levels passed their lab check, missing 55 measured ones, mostly in Si, Ge and GaN, by 0.13 eV on average (10% of the gap), while HISS's and r²SCAN's failed it. HSE06's differences within a host missed by 0.14 eV, nearly their own mean size, its only three in oxides were about 0.4 eV too shallow, and no gate oxide or silicon nitride was checked."], "members": [{"member": "Ti_i in monoclinic HfO₂", "note": "It's outside the gap in r²SCAN.", "HSE06": 5.5, "DD-r²SCAN": 6.11, "HISS": 6.35, "r²SCAN": 4.64}, {"member": "Ti_i in β-Si₃N₄", "note": "-1 is never the stable charge. Its own record has further notes. In Ti_i(-1) the added Ti has taken a site of Si, and the atom between the sites is the Si that it ousted. In Ti_i(-2) the added Ti has taken a site of Si, and the atom between the sites is the Si that it ousted."}]}, {"quantity": "the mean of the two charges' relaxation energies, in eV", "methods_and_checks": ["DFT, in supercells of 120 to 224 sites, with the screened hybrid HSE06, r²SCAN with 1/ε∞ of exact exchange (DD-r²SCAN), the middle-range hybrid HISS and plain r²SCAN. Each has its own band edges and its own curves, along the line between the two charges' minima. A small v is a vacancy. These missed their lab check: 20 in HSE06, mostly in GaN, were too large by 0.17 eV on average (53% of their mean), as an offset and not a factor, though changes within a host were good to 28%."], "members": [{"member": "Ti_i in monoclinic HfO₂", "HSE06": 0.67, "DD-r²SCAN": 0.71, "HISS": 0.75, "r²SCAN": 0.57}, {"member": "Ti_i in β-Si₃N₄", "note": "-1 is never the stable charge. Its own record has further notes. In Ti_i(-1) the added Ti has taken a site of Si, and the atom between the sites is the Si that it ousted. In Ti_i(-2) the added Ti has taken a site of Si, and the atom between the sites is the Si that it ousted."}]}, {"quantity": "the classical barrier to capturing an electron, in eV, where the level is in the gap and the curves give one under 2.5", "methods_and_checks": ["DFT, in supercells of 120 to 224 sites, with the screened hybrid HSE06, r²SCAN with 1/ε∞ of exact exchange (DD-r²SCAN), the middle-range hybrid HISS and plain r²SCAN. Each has its own band edges and its own curves, along the line between the two charges' minima. A small v is a vacancy. These missed their lab check: half of 16 in HSE06 were 0.12 to 2.3 eV where the measured activation energy is under 0.09, so a high one doesn't show that the real capture is slow."], "members": [{"member": "Ti_i in monoclinic HfO₂", "HSE06": 0.08, "DD-r²SCAN": 0.02}, {"member": "Ti_i in β-Si₃N₄", "note": "-1 is never the stable charge. Its own record has further notes. In Ti_i(-1) the added Ti has taken a site of Si, and the atom between the sites is the Si that it ousted. In Ti_i(-2) the added Ti has taken a site of Si, and the atom between the sites is the Si that it ousted.", "HSE06": 0.0, "HISS": 0.0, "r²SCAN": 0.0}]}]}